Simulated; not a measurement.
{"property": "binding energies and charge levels of a defect pair", "host": "monoclinic ZrO₂", "formula": "ZrO2", "space_group": "P2_1/c", "defect": "Ga on a site of Zr next to N on a site of O", "symbol": "Ga_Zr–N_O", "method": "The defects' values and the gaps are calculated by DFT, and not measured. The main ones are the hybrid HSE06's, with PBE0's and r²SCAN's beside them where those were obtained. The program is the DFT code, a plane-wave PAW code, at 420 eV, with one mean-value k-point in each supercell. In every functional the cell is held at r²SCAN's lattice, and the host's sites and the distances between them are r²SCAN's. At each charge r²SCAN relaxed many starts in the small cell (sites, bonds made or broken, spins and random moves), and the best of those in the main cell. HSE06 then relaxed the best few at the charges that might be stable, with further starts where a carrier might settle on one atom. PBE0, whose gap is wider, relaxed HSE06's lowest states again. Charged cells have Kumagai and Oba's correction (Phys. Rev. B 89, 195205), by our own code, with the static permittivity. Band edges are the perfect crystal's in the same functional, a hybrid's from a coarse mesh plus r²SCAN's change to a fine one, and they aren't shifted to the measured gap. As a check of the size, r²SCAN's lowest structures were relaxed again in the large cell. There is no spin–orbit coupling, dispersion term or vibrational energy. Each run's spin is collinear and fixed. Open shells with no net spin were tried only on dangling bonds in a covalent crystal, or where some moments had turned over by themselves. Holes on separate anions were mostly tried only with parallel spins, so their net spin is undecided.", "known_error": "Against 60 measured levels of pairs, most of them in Si and none a deep one in an oxide, this method's HSE06 missed by 0.09 eV on average and by at most 0.42, so close levels or spins may be in the wrong order, and 14 of the 60 came out metastable or at or beyond a band's edge. Against 18 measured binding energies HSE06 missed by 0.21 eV on average and by at most 0.74, nearly always binding too strongly. Other functionals' values weren't checked against measurements. Levels in wide-gap oxides and nitrides are probably less sure, since they move with the share of exact exchange. The large cell moved about 95% of r²SCAN's levels and bindings by 0.09 eV or less, though it tends to move a layered host's further. Searching 61 defects again, with three times the random moves, found a lower state in HSE06 for 5 of them, by 0.2 to 0.5 eV, and at 7 of 183 stable charges.", "definitions": "The two parts are nearest neighbours of their kinds of site, and an interstitial lies beside its partner or on an atom beside it. A binding energy is the separate parts' energy less the pair's, so it's positive where they attract. At a fixed charge the parts share it in the cheapest way that their counted states allow, which may leave a hole (h⁺) or an electron (e⁻) to the crystal. At a given Fermi level each has its own stable charge, and electrons come and go at that level. A neutral defect is the lowest of its neutral state and its charged ones with their carriers given to the crystal, at the band's edge or self-trapped. Each charge has the lowest sites, shape and spin that were found for it, so a level may join states on unlike sites. Levels are thermodynamic. Stable charges, structures and unlabelled values are HSE06's. A level at or just beyond an edge is of a localised state, and may lie inside the real gap, above all where HSE06's is too narrow. Another functional's values are for the same charges, from its own valence band, and may lie outside its own gap. They're left out where no such state was obtained in it, or its lowest isn't counted. A state isn't counted if a carrier has over 30% of its weight spread on the far half of the atoms, so shallow, hydrogen-like levels are missing, and such a donor or acceptor shows as charged across the gap. Nor is one in which the host breaks down at an extreme charge, by joining its anions with more holes than the parts bring or by further atoms leaving their sites, though most that have a milder charge's shape do count, as do most pairs with v_O at +2. Such states weren't searched in full. A state's energy is its cell's less the perfect cell's, with its electrons exchanged at the valence band's top and no reservoir for its atoms. Its nearest atoms are in Å from its middle. An atom's moment is the spin in its share of the cell, which can be a neighbour's dangling bond's. A small v is a vacancy.", "notes_with_values_in_HSE06_unless_they_name_another_method": ["Some of these results are doubtful; see the notes after them."], "band_gap_eV": {"HSE06": 5.21, "PBE0": 5.97, "r2SCAN": 4.16}, "binding_energies": {"at_fixed_charge": [{"reaction": "Ga_Zr(+1) + N_O(+5) → Ga_Zr–N_O(+6)", "doubt": "Undecided, since in HSE06 it would move by -0.9 eV with the rearranged states that aren't counted.", "binding_eV": {"HSE06": 2.21, "PBE0": 2.2}}, {"reaction": "Ga_Zr(-1) + N_O(+5) → Ga_Zr–N_O(+4)", "binding_eV": {"HSE06": 2.66, "PBE0": 2.67, "r2SCAN": 2.58, "r2SCAN_in_the_large_cell": 2.58}}, {"reaction": "Ga_Zr(-1) + N_O(+4) → Ga_Zr–N_O(+3)", "binding_eV": {"HSE06": 2.63, "PBE0": 2.64, "r2SCAN": 2.53, "r2SCAN_in_the_large_cell": 2.53}}, {"reaction": "Ga_Zr(-1) + N_O(+3) → Ga_Zr–N_O(+2)", "binding_eV": {"HSE06": 2.78, "PBE0": 2.78, "r2SCAN": 2.57, "r2SCAN_in_the_large_cell": 2.56}}, {"reaction": "Ga_Zr(-1) + N_O(-1) → Ga_Zr–N_O(-2)", "binding_eV": {"HSE06": -0.05, "PBE0": -0.04, "r2SCAN": -0.07, "r2SCAN_in_the_large_cell": -0.08}}], "by_fermi_level_in_HSE06": [{"fermi_level": "the host's own trapped hole's", "reaction": "Ga_Zr(+2) + N_O(+5) + e⁻ → Ga_Zr–N_O(+6)", "doubt": "Undecided, since in HSE06 it would move by -1.5 eV with the rearranged states that aren't counted.", "binding_eV": {"HSE06": 2.13}}, {"fermi_level": "mid-gap", "reaction": "Ga_Zr(-1) + N_O(-1) → Ga_Zr–N_O(-2)", "binding_eV": {"HSE06": -0.05}}, {"fermi_level": "the conduction band's bottom", "reaction": "Ga_Zr(-1) + N_O(-1) → Ga_Zr–N_O(-2)", "binding_eV": {"HSE06": -0.05}}], "between_neutral_defects_in_HSE06": {"binding_eV": {"HSE06": 2.32}, "with_their_carriers_in_the_crystal": []}, "further_apart_in_r2SCAN": {"charge": -2, "about": "Some pairings beyond nearest neighbours, on the nearest pair's kinds of site, each relaxed once at its spin, with no search. A negative energy means that it's bound more strongly.", "pairings": [{"sites_apart_Å": 3.88, "energy_above_the_nearest_pair_eV": {"r2SCAN": 0.03}}, {"sites_apart_Å": 4.05, "energy_above_the_nearest_pair_eV": {"r2SCAN": 0.14}}, {"sites_apart_Å": 4.27, "energy_above_the_nearest_pair_eV": {"r2SCAN": 0.02}}, {"sites_apart_Å": 4.4, "energy_above_the_nearest_pair_eV": {"r2SCAN": 0.04}}, {"sites_apart_Å": 4.47, "energy_above_the_nearest_pair_eV": {"r2SCAN": 0.12}}, {"sites_apart_Å": 4.52, "energy_above_the_nearest_pair_eV": {"r2SCAN": 0.04}}, {"sites_apart_Å": 4.63, "energy_above_the_nearest_pair_eV": {"r2SCAN": 0.02}}, {"sites_apart_Å": 4.94, "energy_above_the_nearest_pair_eV": {"r2SCAN": 0.05}}]}}, "stable_charges_in_HSE06": [6, 4, 3, 2, -2], "charge_transition_levels": [{"transition": "(+6/+4)", "above_valence_band_eV": {"HSE06": 0.41, "PBE0": 0.78, "r2SCAN": -0.44, "r2SCAN_in_the_large_cell": -0.45}, "below_conduction_band_in_HSE06_eV": 4.8}, {"transition": "(+4/+3)", "above_valence_band_eV": {"HSE06": 0.88, "PBE0": 1.25, "r2SCAN": 0.18, "r2SCAN_in_the_large_cell": 0.17}, "below_conduction_band_in_HSE06_eV": 4.33}, {"transition": "(+3/+2)", "above_valence_band_eV": {"HSE06": 1.5, "PBE0": 1.88, "r2SCAN": 0.74, "r2SCAN_in_the_large_cell": 0.75}, "below_conduction_band_in_HSE06_eV": 3.71}, {"transition": "(+2/-2)", "above_valence_band_eV": {"HSE06": 2.4, "PBE0": 2.78, "r2SCAN": 1.59, "r2SCAN_in_the_large_cell": 1.59}, "below_conduction_band_in_HSE06_eV": 2.81}], "levels_of_metastable_charges_between": [{"transition": "(+6/+5)", "above_valence_band_eV": {"HSE06": 0.94, "r2SCAN": 0.24}, "below_conduction_band_in_HSE06_eV": 4.27}, {"transition": "(+2/+1)", "above_valence_band_eV": {"HSE06": 2.74, "r2SCAN": 1.85}, "below_conduction_band_in_HSE06_eV": 2.46}, {"transition": "(+1/0)", "above_valence_band_eV": {"HSE06": 2.17, "r2SCAN": 1.42}, "below_conduction_band_in_HSE06_eV": 3.04}, {"transition": "(0/-1)", "above_valence_band_eV": {"HSE06": 2.6, "r2SCAN": 1.68}, "below_conduction_band_in_HSE06_eV": 2.61}, {"transition": "(-1/-2)", "above_valence_band_eV": {"HSE06": 2.07, "r2SCAN": 1.43}, "below_conduction_band_in_HSE06_eV": 3.14}], "parts_alone": {"Ga_Zr": {"stable_charges_in_HSE06": [2, 1, 0, -1], "charge_transition_levels": [{"transition": "(+2/+1)", "above_valence_band_eV": {"HSE06": 0.26, "PBE0": 0.63}, "below_conduction_band_in_HSE06_eV": 4.95}, {"transition": "(+1/0)", "above_valence_band_eV": {"HSE06": 0.48, "PBE0": 0.86}, "below_conduction_band_in_HSE06_eV": 4.73}, {"transition": "(0/-1)", "above_valence_band_eV": {"HSE06": 0.78, "PBE0": 1.17, "r2SCAN": 0.15, "r2SCAN_in_the_large_cell": 0.14}, "below_conduction_band_in_HSE06_eV": 4.42}]}, "N_O": {"stable_charges_in_HSE06": [5, 4, 2, -1], "charge_transition_levels": [{"transition": "(+5/+4)", "above_valence_band_eV": {"HSE06": 0.85, "PBE0": 1.22, "r2SCAN": 0.12, "r2SCAN_in_the_large_cell": 0.12}, "below_conduction_band_in_HSE06_eV": 4.36}, {"transition": "(+4/+2)", "above_valence_band_eV": {"HSE06": 1.48, "PBE0": 1.86, "r2SCAN": 0.67, "r2SCAN_in_the_large_cell": 0.66}, "below_conduction_band_in_HSE06_eV": 3.73}, {"transition": "(+2/-1)", "above_valence_band_eV": {"HSE06": 1.81, "PBE0": 2.2, "r2SCAN": 1.06, "r2SCAN_in_the_large_cell": 1.06}, "below_conduction_band_in_HSE06_eV": 3.4}], "levels_of_metastable_charges_between": [{"transition": "(+4/+3)", "above_valence_band_eV": {"HSE06": 1.65, "PBE0": 2.02, "r2SCAN": 0.79, "r2SCAN_in_the_large_cell": 0.78}, "below_conduction_band_in_HSE06_eV": 3.56}, {"transition": "(+3/+2)", "above_valence_band_eV": {"HSE06": 1.32, "PBE0": 1.7, "r2SCAN": 0.56, "r2SCAN_in_the_large_cell": 0.54}, "below_conduction_band_in_HSE06_eV": 3.89}, {"transition": "(+2/+1)", "above_valence_band_eV": {"HSE06": 1.93, "PBE0": 2.33, "r2SCAN": 1.24, "r2SCAN_in_the_large_cell": 1.23}, "below_conduction_band_in_HSE06_eV": 3.27}, {"transition": "(+1/0)", "above_valence_band_eV": {"HSE06": 1.98, "PBE0": 2.35, "r2SCAN": 1.06, "r2SCAN_in_the_large_cell": 1.08}, "below_conduction_band_in_HSE06_eV": 3.22}, {"transition": "(0/-1)", "above_valence_band_eV": {"HSE06": 1.52, "PBE0": 1.91, "r2SCAN": 0.86, "r2SCAN_in_the_large_cell": 0.87}, "below_conduction_band_in_HSE06_eV": 3.69}]}}, "states": [{"method": "HSE06", "charge": 6, "stable_for_fermi_levels_eV": [0.0, 0.41], "net_spin_μB": 0, "structure": "One Ga lies between the sites, with 5 O at 1.83 to 2.33 Å. One N lies between the sites, with 3 O at 1.23 to 1.25 Å and 1 Zr at 2.72 Å. A 7-fold site of Zr is empty, 1.78 Å from the Ga and 1.33 Å from the N. A 4-fold site of O is empty, 3.42 Å from the Ga and 2.96 Å from the N. The two empty sites are 2.27 Å apart. Those two atoms are 2.82 Å apart.", "energy_eV": {"HSE06": 586.878}, "of_which_Kumagai_Oba_correction_eV": 2.03, "nearest_atoms": ["Ga -0.96 0.35 1.50", "N -0.18 -1.35 -0.61", "O -0.83 -1.68 0.38", "O 1.05 -1.25 -0.61", "O -0.75 -1.14 -1.70", "O 0.66 1.19 1.63", "O -1.80 0.76 -0.07", "O -1.47 -0.81 2.88", "O -2.07 1.63 2.44", "O 3.02 0.80 -0.36", "O 1.44 3.46 -0.85", "Zr 0.37 2.83 -2.61", "Zr 2.30 2.36 0.72", "Zr 2.91 0.16 -2.24", "O 1.25 -1.52 2.02", "O 1.56 1.22 -3.58", "Zr 0.53 -2.76 -2.81", "O 1.20 -3.81 -1.09", "O -1.22 1.53 -2.74", "Zr -0.38 2.88 2.87", "Zr -3.43 0.13 3.20"], "next_state_found": {"method": "HSE06", "higher_by_eV": {"HSE06": 0.21}, "net_spin_μB": 0, "structure": "One Ga lies between the sites, with 5 O at 1.84 to 1.98 Å and 1 Zr at 2.88 Å. One N lies between the sites, with 3 O at 1.21 to 1.25 Å and 1 Zr at 2.86 Å. One O lies between the sites, with 1 N at 1.25 Å, 1 Ga at 1.98 Å, 2 O at 2.10 to 2.20 Å and 1 Zr at 2.77 Å. A 3-fold site of O is empty, 2.43 Å from the Ga, 2.30 Å from the N and 1.26 Å from the O. A 7-fold site of Zr is empty, 1.85 Å from the Ga, 1.15 Å from the N and 1.04 Å from the O. A 3-fold site of O is empty, 2.18 Å from the Ga, 2.19 Å from the N and 1.82 Å from the O."}}, {"method": "HSE06", "charge": 5, "stable_for_fermi_levels_eV": null, "net_spin_μB": 1, "structure": "One Ga lies between the sites, with 5 O at 1.85 to 2.09 Å. One N lies between the sites, with 3 O at 1.30 to 1.32 Å and 1 Zr at 2.72 Å. A 7-fold site of Zr is empty, 1.70 Å from the Ga and 1.12 Å from the N. A 4-fold site of O is empty, 3.40 Å from the Ga and 2.75 Å from the N. The two empty sites are 2.27 Å apart. Those two atoms are 2.57 Å apart. Its largest moments, in μB, are 0.50 on N, 0.16 on O, 0.14 on O and 0.14 on O.", "energy_eV": {"HSE06": 587.82}, "of_which_Kumagai_Oba_correction_eV": 1.267}, {"method": "HSE06", "charge": 4, "stable_for_fermi_levels_eV": [0.41, 0.88], "net_spin_μB": 0, "structure": "One Ga lies between the sites, with 5 O at 1.88 to 2.22 Å, 1 N at 2.08 Å and 1 Zr at 2.84 Å. One N lies between the sites, with 2 O at 1.21 to 1.24 Å and 1 Ga at 2.08 Å. A 3-fold site of O is empty, 3.04 Å from the Ga and 2.03 Å from the N. A 7-fold site of Zr is empty, 1.16 Å from the Ga and 1.02 Å from the N. The two empty sites are 2.07 Å apart. Those two atoms are 2.08 Å apart.", "energy_eV": {"HSE06": 587.696}, "of_which_Kumagai_Oba_correction_eV": 0.896, "nearest_atoms": ["Ga 1.46 0.03 0.24", "N -0.39 -0.82 -0.17", "O -1.00 -1.43 0.68", "O -0.72 -0.98 -1.36", "O 1.13 1.36 1.52", "O 1.95 -1.35 -0.98", "O 1.52 -1.22 1.74", "O 1.46 1.39 -1.15", "O 3.54 0.77 -0.06", "O -3.44 1.42 -0.99", "Zr -2.71 2.65 0.66", "Zr -2.36 0.30 -2.28", "O -1.75 1.64 2.23", "O -0.96 1.64 -2.74", "O -0.87 3.49 0.77", "Zr 2.63 2.59 0.57", "Zr 3.05 0.29 -2.20", "O -3.28 -1.29 -0.88"]}, {"method": "HSE06", "charge": 3, "stable_for_fermi_levels_eV": [0.88, 1.5], "net_spin_μB": 1, "structure": "One Ga lies 0.84 Å from a 7-fold site of Zr, with 4 O at 1.86 to 1.97 Å and 1 N at 1.94 Å. One N lies between the sites, with 2 O at 1.29 to 1.34 Å, 1 Ga at 1.94 Å and 1 Zr at 2.80 Å. A 3-fold site of O is empty, 2.73 Å from the Ga and 1.80 Å from the N. Those two atoms are 1.94 Å apart. Its largest moments, in μB, are 0.53 on N, 0.24 on O and 0.12 on O.", "energy_eV": {"HSE06": 588.572}, "of_which_Kumagai_Oba_correction_eV": 0.419, "nearest_atoms": ["Ga 1.43 -0.07 0.27", "N -0.32 -0.77 -0.15", "O -0.73 -1.64 0.71", "O -0.42 -1.17 -1.43", "O 1.42 1.27 1.57", "O 2.23 -1.38 -0.88", "O 1.76 1.30 -1.06", "O 1.76 -1.29 1.78", "O -3.14 1.31 -0.94", "Zr -2.41 2.54 0.71", "Zr -2.00 0.16 -2.18", "O -1.46 1.55 2.30", "O -0.65 1.56 -2.67", "O 4.01 0.83 -0.12", "O -0.57 3.39 0.81", "O -3.01 -1.39 -0.83", "Zr 2.95 2.45 0.60"], "next_state_found": {"method": "HSE06", "higher_by_eV": {"HSE06": 0.33}, "net_spin_μB": 1, "structure": "One Ga lies 0.81 Å from a 7-fold site of Zr, with 4 O at 1.87 to 1.99 Å and 1 N at 1.93 Å. One N lies between the sites, with 2 O at 1.31 to 1.33 Å, 1 Ga at 1.93 Å and 1 Zr at 2.69 Å. A 3-fold site of O is empty, 2.63 Å from the Ga and 1.65 Å from the N. Those two atoms are 1.93 Å apart. Its largest moments, in μB, are 0.50 on N, 0.22 on O and 0.19 on O."}}, {"method": "HSE06", "charge": 2, "stable_for_fermi_levels_eV": [1.5, 2.4], "net_spin_μB": 0, "structure": "One Ga lies 0.67 Å from a 7-fold site of Zr, with 4 O at 1.89 to 1.99 Å and 1 N at 1.91 Å. One N lies between the sites, with 2 O at 1.40 to 1.42 Å, 1 Ga at 1.91 Å and 1 Zr at 2.42 Å. A 3-fold site of O is empty, 2.58 Å from the Ga and 1.55 Å from the N. Those two atoms are 1.91 Å apart.", "energy_eV": {"HSE06": 590.072}, "of_which_Kumagai_Oba_correction_eV": 0.104, "nearest_atoms": ["Ga 1.38 -0.15 0.29", "N -0.39 -0.64 -0.20", "O -0.69 -1.63 0.74", "O -0.24 -1.23 -1.49", "O 1.53 1.20 1.60", "O 2.33 -1.42 -0.82", "O 1.89 1.25 -1.01", "O 1.85 -1.35 1.81", "Zr -1.80 0.05 -2.04", "O -3.05 1.25 -0.89", "Zr -2.29 2.46 0.74", "O -1.35 1.51 2.36", "O -0.53 1.52 -2.62", "O -2.93 -1.47 -0.79", "O -0.45 3.32 0.85", "O 4.18 0.81 -0.11"], "next_state_found": {"method": "HSE06", "higher_by_eV": {"HSE06": 0.66}, "net_spin_μB": 0, "structure": "One Ga lies 0.60 Å from a 7-fold site of Zr, with 4 O at 1.89 to 2.01 Å and 1 N at 1.92 Å. One N lies between the sites, with 2 O at 1.42 to 1.45 Å, 1 Ga at 1.92 Å and 2 Zr at 2.72 to 2.80 Å. A 3-fold site of O is empty, 2.47 Å from the Ga and 1.32 Å from the N. Those two atoms are 1.92 Å apart."}}, {"method": "HSE06", "charge": 1, "stable_for_fermi_levels_eV": null, "net_spin_μB": 1, "structure": "One Ga lies 0.50 Å from a 7-fold site of Zr, with 4 O at 1.85 to 2.17 Å and 1 N at 1.94 Å. One N lies between the sites, with 1 O at 1.37 Å, 1 Ga at 1.94 Å and 2 Zr at 2.23 to 2.94 Å. A 3-fold site of O is empty, 2.45 Å from the Ga and 1.18 Å from the N. Those two atoms are 1.94 Å apart. Its largest moments, in μB, are 0.78 on N and 0.15 on O.", "energy_eV": {"HSE06": 592.816}, "of_which_Kumagai_Oba_correction_eV": -0.013}, {"method": "HSE06", "charge": 0, "stable_for_fermi_levels_eV": null, "net_spin_μB": 0, "structure": "One Ga lies 0.38 Å from a 7-fold site of Zr, with 4 O at 1.86 to 2.09 Å and 1 N at 1.92 Å. One N lies between the sites, with 1 O at 1.48 Å, 1 Ga at 1.92 Å and 2 Zr at 2.19 to 2.38 Å. A 3-fold site of O is empty, 2.33 Å from the Ga and 1.33 Å from the N. Those two atoms are 1.92 Å apart.", "energy_eV": {"HSE06": 594.986}, "of_which_Kumagai_Oba_correction_eV": 0}, {"method": "HSE06", "charge": -1, "stable_for_fermi_levels_eV": null, "net_spin_μB": 1, "structure": "One Ga lies on a 7-fold site of Zr, with 5 O at 1.93 to 2.16 Å and 1 N at 1.98 Å. One N lies on a 3-fold site of O, with 1 Ga at 1.98 Å, 2 Zr at 2.20 to 2.21 Å and 5 O at 2.68 to 2.82 Å. Those two atoms are 1.98 Å apart. Its largest moments, in μB, are 0.89 on N.", "energy_eV": {"HSE06": 597.581}, "of_which_Kumagai_Oba_correction_eV": 0.176}, {"method": "HSE06", "charge": -2, "stable_for_fermi_levels_eV": [2.4, 5.21], "net_spin_μB": 0, "structure": "One N lies on a 4-fold site of O, with 1 Ga at 1.95 Å, 3 Zr at 2.15 to 2.28 Å and 4 O at 2.63 to 2.75 Å. One Ga lies 0.32 Å from a 7-fold site of Zr, with 3 O at 1.89 to 2.07 Å and 1 N at 1.95 Å. Those two atoms are 1.95 Å apart.", "energy_eV": {"HSE06": 599.652}, "of_which_Kumagai_Oba_correction_eV": 0.494, "nearest_atoms": ["N 0.45 0.59 0.64", "Ga -0.45 -0.59 -0.64", "O -2.00 0.40 -1.03", "O -1.33 -2.17 0.06", "O -0.92 -1.36 -2.50", "Zr 1.99 1.77 -0.30", "Zr 1.59 -0.34 2.28", "Zr -0.58 2.21 1.86", "O 0.99 0.89 -2.03", "O 1.47 -1.89 -1.72", "O 2.82 1.17 1.60", "O 1.10 -2.01 1.12", "O 0.05 0.81 3.35", "O 0.94 3.41 0.93"], "next_state_found": {"method": "HSE06", "higher_by_eV": {"HSE06": 0.17}, "net_spin_μB": 0, "structure": "One Ga lies 0.32 Å from a 7-fold site of Zr, with 5 O at 1.91 to 2.29 Å and 1 N at 2.02 Å. One N lies on a 4-fold site of O, with 1 Ga at 2.02 Å, 3 Zr at 2.12 to 2.18 Å and 4 O at 2.63 to 2.74 Å. Those two atoms are 2.02 Å apart."}}, {"method": "HSE06", "charge": -4, "stable_for_fermi_levels_eV": null, "net_spin_μB": 0, "structure": "One N lies on a 4-fold site of O, with 1 Ga at 1.93 Å, 3 Zr at 2.06 to 2.20 Å and 1 O at 2.53 Å. One Ga lies between the sites, with 3 O at 1.90 to 2.39 Å, 1 N at 1.93 Å and 1 Zr at 2.75 Å. A 7-fold site of Zr is empty, 2.31 Å from the N and 1.38 Å from the Ga. Those two atoms are 1.93 Å apart.", "energy_eV": {"HSE06": 610.914}, "of_which_Kumagai_Oba_correction_eV": 1.605}], "search": {"charges_tried": [-4, -3, -2, -1, 0, 1, 2, 3, 4, 5, 6, 7, 8], "r2SCAN_relaxations_in_the_small_cell": 804, "r2SCAN_relaxations_in_the_main_cell": 102, "HSE06_relaxations": 41}, "host_crystal": {"lattice": "relaxed in r²SCAN", "primitive_cell_Å": ["5.1540 0.0000 -0.0098", "0.0000 5.2256 0.0000", "-0.8618 0.0000 5.2606"], "atoms_Å": ["Zr 0.9036 0.2201 1.5249", "Zr 3.3885 5.0055 3.7259", "Zr 3.8195 2.8328 1.0956", "Zr 0.4727 2.3927 4.1552", "O -0.1904 3.8812 2.7459", "O 4.4826 1.3444 2.5049", "O 4.0516 1.2684 5.1352", "O 0.2405 3.9572 0.1156", "O 1.6574 0.8734 3.4432", "O 2.6348 4.3522 1.8076", "O 2.2039 3.4861 4.4379", "O 2.0883 1.7394 0.8129"], "static_permittivity_in_r2SCAN_xx_yy_zz": [22.5, 21.0, 16.8], "supercells": {"small": {"atoms": 72, "nearest_image_Å": 9.6}, "main": {"atoms": 144, "nearest_image_Å": 12.5, "matrix": [[-1, -2, -1], [1, -2, 1], [-2, 1, 1]], "k_point": [0.23, -0.23, 0.208]}, "large": {"atoms": 288, "nearest_image_Å": 16}}}, "notes_on_the_results": {"notes_with_values_in_HSE06_unless_they_name_another_method": ["Ga_Zr–N_O(+6) fits a point charge poorly, so its correction may be off by 0.2 eV, by a rough estimate.", "Ga_Zr(+1) has a state in which atoms of the host have joined or left their sites to take the further holes, which isn't counted. It would lie under the less positive charges for a Fermi level below 1.09 eV. The state that is given lies 0.91 eV above it.", "Ga_Zr(+2) has a state in which atoms of the host have joined or left their sites to take the further holes, which isn't counted. It would lie under the less positive charges for a Fermi level below 0.99 eV. The state that is given lies 1.46 eV above it.", "N_O(+3) has another spin within 0.1 eV, so its spin is undecided.", "N_O(+3) has more of the host's atoms off their sites than at -1, so its further carriers may be held by the rearranged host as much as by the defect.", "In HSE06 the host traps a hole by itself, 0.17 eV from the band's edge, so a further one that a defect holds no more than 0.05 eV deeper isn't counted."]}, "run_times": ["search of many r²SCAN relaxations, four at a time, in the small cell, 15 runs (72 atoms): 632 to 2,189 s each on 16 vCPUs (AMD EPYC).", "r²SCAN relaxation, in the main cell, 111 runs: 39 to 288 s each on 8 vCPUs (AMD EPYC, Intel Xeon).", "HSE06 band edges, in the primitive cell (12 atoms): 15 s on 32 vCPUs (AMD EPYC).", "r²SCAN band edges, in the primitive cell, 2 runs (12 atoms): 4 to 33 s each on 32 vCPUs (AMD EPYC).", "HSE06 relaxation, in the main cell, 42 runs: 6 to 26 s each on one H100.", "r²SCAN relaxation, in the large cell, 6 runs: 4 to 10 s each on one H100.", "PBE0 relaxation, in the main cell, 6 runs: 5 to 10 s each on one H100.", "PBE0 band edges, in the primitive cell (12 atoms): 13 s on 32 vCPUs (AMD EPYC)."]}